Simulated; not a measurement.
{"formula": "Zr6Co2Ag", "space_group": "Immm", "property": "relaxed structure and formation energy", "method": {"name": "r²SCAN", "program": "dft", "known_error": "On alloys and other crystals with few anions or none in our tests, it missed measured formation enthalpies by 0.05 eV per atom and volumes by 1.5% on average. Its competing phases and elements may have used any of our builds. Put on one zero, their energies agreed within 0.13 meV per atom in nine of ten, but about one magnetic run in fifty ended in another state."}, "notes": ["A learned potential took the relaxation's first steps, and DFT finished it. No distortion of lower symmetry was looked for, except any that an order of spins or orbitals brings, so the crystal may be unstable against one.", "The hull is built from a list of measured and predicted phases of these elements, in the same method. Most of those were relaxed by a learned potential and then loosely by DFT, which in a few left the potential's cell as it was.", "In our tests the cohesive energies of 22 transition metals missed by 0.4 eV per atom on average, and a compound carries its elements' errors in proportion.", "The states at the Fermi level are averaged over about 0.1 eV.", "A label such as Zr1 counts that element's sites, in the structure's order.", "The formation energy is relative to ω-Zr (lower in r²SCAN than its usual form), ferromagnetic fcc Co (lower in r²SCAN than its usual form) and fcc Ag.", "Our list of phases has no other structure of this formula, so none was compared.", "r²SCAN puts the magnetic metals Cr, Fe and Co too low in energy beside many of their compounds, so one that has been made can seem unstable, most of all where that element is among its competing phases. In our tests, the formation energies of CoSb, Co₂P, Zr₂Co, HfCo₂, FeGe, FeSi and Cr₃Si lay about 0.1 to 0.2 eV per atom above measured ones, but those of Pt's alloys with Cr or Fe (CrPt₃, FePt, FePt₃ and Fe₃Pt) lay about as far below."], "structure": {"cell": {"a": 8.288, "b": 8.714, "c": 9.835}, "sites": [["Zr", "8l", 0, 0.2982, 0.2284], ["Zr", "8m", 0.1932, 0, 0.1736], ["Zr", "8n", 0.3026, 0.3128, 0], ["Co", "4g", 0, 0.1567, 0], ["Co", "4i", 0, 0, 0.3725], ["Ag", "2b", 0, 0.5, 0.5], ["Ag", "2d", 0.5, 0, 0.5]], "relaxed_in": "r²SCAN", "before_relaxation": {"source": "a calculated one from the Alexandria database", "space_group": "Immm", "cell": {"a": 8.316, "b": 8.73, "c": 9.855}, "sites": [["Zr", "8l", 0, 0.2988, 0.2325], ["Zr", "8m", 0.1951, 0, 0.1749], ["Zr", "8n", 0.3001, 0.311, 0], ["Co", "4g", 0, 0.1551, 0], ["Co", "4i", 0, 0, 0.374], ["Ag", "2b", 0, 0.5, 0.5], ["Ag", "2d", 0.5, 0, 0.5]]}}, "values": {"formation_energy_eV_per_atom": -0.094, "energy_above_hull_meV_per_atom": 80, "cohesive_energy_eV_per_atom": 5.26, "band_gap_eV": 0.0, "states_at_fermi_level_per_eV_per_atom": 0.83, "unenhanced_sommerfeld_coefficient_mJ_per_K2_per_mol_of_atoms": 1.96, "density_g_per_cm3": 7.23, "volume_Å3_per_atom": 19.73, "magnetic_order": "none", "dimensions_of_bonding": 3, "is_polar": false, "nearest_neighbours_Å": {"Co–Co": 2.51, "Zr–Co": 2.53, "Zr–Ag": 2.85}, "neighbours": {"Zr1": "2 Co at 2.56 and 2.96 Å, 2 Ag at 2.85 and 3.20 Å and 9 Zr at 3.10 to 3.52 Å", "Zr2": "3 Co (1 at 2.53 and 2 at 2.71 Å), 1 Ag at 3.06 Å and 10 Zr at 3.10 to 3.60 Å", "Zr3": "3 Co (2 at 2.63 and 1 at 2.85 Å), 2 Ag at 2.99 and 3.18 Å and 10 Zr at 3.26 to 3.60 Å", "Co1": "8 Zr (2 at 2.56, 4 at 2.71 and 2 at 2.85 Å), 1 Co at 2.73 Å and 1 Ag at 2.99 Å", "Co2": "1 Co at 2.51 Å and 8 Zr (2 at 2.53, 4 at 2.63 and 2 at 2.96 Å)", "Ag1": "12 Zr (4 at 3.06, 4 at 3.18 and 4 at 3.20 Å) [icosahedron]", "Ag2": "8 Zr (4 at 2.85 and 4 at 2.99 Å) and 2 Co at 2.99 Å"}, "lowest_mixture_of_other_formulas": [{"formula": "ZrCo", "space_group": "Pm-3m", "share_of_atoms": 0.444, "formation_energy_eV_per_atom": -0.318, "structure_is_from": "the Materials Project"}, {"formula": "Zr2Ag", "space_group": "I4/mmm", "share_of_atoms": 0.333, "formation_energy_eV_per_atom": -0.097, "structure_is_from": "the Materials Project"}, {"formula": "Zr", "share_of_atoms": 0.222}], "energy_above_that_mixture_meV_per_atom": 80}, "notes_on_the_results": {"notes": ["No lower state came from starting with parallel or opposed spins."]}, "run_times": {"relaxation_and_ground_state": ["The learned potential PET-OMat, first guess at the structure, which DFT may not use (18 atoms): 13 s on 4 vCPUs (Intel Xeon).", "r²SCAN single point, 3 runs (18 atoms): from 23 s (5×5×5 k-mesh, light settings) to 50 s (3×3×3 k-mesh, spin-polarised) on 4 vCPUs (Intel Xeon), summing to 98 s.", "r²SCAN single point, 14 runs: from 14 s (18 atoms, 5×5×5 k-mesh, spin-polarised, light settings) to 2.0 min (36 atoms, 64 k-points, spin-polarised, light settings) on 16 vCPUs, summing to 13 min.", "r²SCAN relaxation (18 atoms, 108 k-points, 5 steps): 17 s on 16 vCPUs (Intel Xeon).", "r²SCAN single point with band energies (18 atoms, 5×5×5 k-mesh, bands at 153 k-points): 50 s on 16 vCPUs (Intel Xeon).", "Together these used 4.0 vCPU-hours."]}}